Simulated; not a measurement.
{"molecule": "RuBr2(CO)4", "what": "How dibromotetracarbonylruthenium ionises, takes up an electron and breaks into ions, in the gas", "formula": "C4Br2O4Ru", "ligands": {"CO": "carbonyl"}, "about": "Each species is calculated as one molecule in vacuum, in its lowest form found. Molecules are chosen to fill series, and some have never been made.", "series": ["The ions of MBr2(CO)4, in the gas", "The ions of Ru(CO)4X2, in the gas", "The ions of RuBrₙ(CO)4, in the gas", "The ions of RuBr2(CO)ₙ, in the gas", "Ions by the loss of Br from MBr2(CO)4, in the gas", "Ions by the loss of X from Ru(CO)4X2, in the gas", "Ions by the loss of Br from RuBr2(CO)ₙ, in the gas", "Ions by the loss of CO from MBr2(CO)4, in the gas", "Ions by the loss of CO from Ru(CO)4X2, in the gas", "Ions by the loss of CO from RuBrₙ(CO)4, in the gas", "Ions by the loss of CO from RuBr2(CO)ₙ, in the gas"], "method": {"program": "PySCF 2.15.1, with density fitting. Our own code converges most of its orbitals, by direct minimisation, moves the atoms, and does some of its sums in a faster order.", "structures": "Relaxed in ωB97X-D3(BJ) and def2-TZVP (def2-SVP on C and H past 12 atoms), with core potentials beyond Kr, and with diffuse s and p functions for an anion. Differences of its forces gave the harmonic vibrations. Hirshfeld's charges and spins rest on spherical, spin-restricted Hartree–Fock atoms in their ground configurations, with fractional fillings.", "search": "A neutral's shapes, conformers and spins were searched with the learned potential OrbMol-v2, and then with DFT. Each ion was relaxed in its likely spins, first in def2-SVP, from the neutral's structure, from forms that the potential proposed and, with up to 8 atoms, from stretched and bent ones. It's the lowest form that any start reached, even if its bonds changed. Other isomers weren't searched for, and may lie lower. For RuBr2(CO)4⁻ and RuBr2(CO)3⁺, a low form with other bonds that the search had passed over was then tried in ωB97M-V. Whatever its spin, such a further form is given only if, with the shared terms, it's over 0.05 eV below the first in ωB97M-V, and below it in another functional too.", "energies": "Differences of single points on those structures, with all electrons and scalar relativity (X2C), in x2c-TZVPPall with diffuse s, p and d functions (on H, x2c-TZVPall with a diffuse s). Each electronic state is the lowest found in ωB97X-D3(BJ), and the other methods start from it. Open shells are unrestricted, and so is a singlet where that was found to lower it. The main method is ωB97M-V, whose VV10 term is added after convergence, and B2GP-PLYP is a double hybrid. Each species has the spin that is lowest in ωB97M-V, unless all three other functionals put another lower. PBE0, and r²SCAN more so, tend to spread a hole or an extra electron too widely, which makes such ions too stable. An anion counts only if it holds its electron, in ωB97M-V and at its own structure, since the energy of one that doesn't depends on the basis.", "shared_terms": "Every method's value includes the same spin–orbit shift, from two-component X2C with Boettger's screening, in a split-valence basis, with 30% exact and 70% non-collinear Slater exchange, whose spin part is scaled where a transition metal's spin would otherwise change. In tests that scaling itself lowered a state by up to 0.14 eV (2% of an ionisation energy), and which states had it isn't recorded. The shift can also miss much of a degenerate level's lowering, which matters most in small radicals of heavy metals. Adiabatic values and thresholds are for 0 K, with the same unscaled zero-point energies. Vertical ones have none. An affinity is positive where the anion lies below the neutral.", "neutrals_whose_search_was_refined_in_PBE0-D3(BJ)_in_dft": ["CO"]}, "checks_against_measurements": ["On 24 measured vertical ionisation energies of transition metals' compounds (d⁰ and d¹⁰ halides and oxides, metallocenes and two carbonyls), ωB97M-V is off by a mean of 0.22 eV (2.3%), which passes the limit of 5% that was set beforehand, as do its trends. It had no case like this one, so this counts as unchecked.", "On 23 measured adiabatic ionisation energies of transition metals' compounds (small oxides, carbonyls, Cp compounds and three monofluorides), ωB97M-V is off by a mean of 0.22 eV (2.9%), which passes the limit of 5% that was set beforehand, as do its trends. It had no case like this one, so this counts as unchecked.", "On 36 measured adiabatic electron affinities of transition metals' compounds (mostly oxides and carbonyls, with only two halides), ωB97M-V is off by a mean of 0.20 eV (9.8%), which passes the limit of 12% that was set beforehand, as do its trends. It had no case like this one, so this counts as unchecked.", "On 14 measured vertical detachment energies (two thirds of them of metal halides' closed-shell anions), ωB97M-V is off by a mean of 0.13 eV (2.7%), but that is too few to judge. It gave no value for 1 more. Its mean signed error is -2.0%, and its largest is 0.22 eV. Its differences between related molecules are 17% off, and 5 of the 5 that are clearly not zero have the right sign. The other methods' mean errors are PBE0-D3(BJ) 11.1% on 14, r²SCAN-D4 15.0% on 14, B2GP-PLYP-D3(BJ) 5.4% on 14, CCSD(T) 1.2% on 14.", "On 16 measured thresholds of dissociative ionisation (of halomethanes, three hydrides and three carbonyls), ωB97M-V is off by a mean of 0.25 eV (2.1%), which passes the limit of 3% that was set beforehand, as do its trends. It had no case like this one, so this counts as unchecked.", "Vertical affinities and the other thresholds have no check of their own."], "check_of_the_search": "120 of these molecules, of up to 25 atoms, were drawn at random and calculated again from other starts, with twice the search. Of 63 main-group ones, 59 kept their ionisation energies and adiabatic affinity within 0.05 eV (about 0.5% of an ionisation energy), and in 1 a value changed by over 0.2 eV or only one search found the ion. Of 57 with a transition metal, 54 kept their ionisation energies and adiabatic affinity within 0.05 eV (about 0.5% of an ionisation energy), and in none a value changed by over 0.2 eV or only one search found the ion.", "check_in_a_second_code": "Psi4 1.11 repeated ωB97M-V's single points for 56 small molecules drawn at random, from its own first guess and with no search for the electronic state. Of 99 adiabatic ionisation energies and affinities, 88 agree within 0.02 eV (about 0.2% of an ionisation energy, or 1% of an affinity), and 9 differ by over 0.1 eV. In 8 of those Psi4's total energies are the higher, as they would be if it stopped in a higher state. The median difference is 0.3 meV. ", "doubts": ["Some of these results are doubtful; see the notes after them."], "ionisation": {"vertical_ionisation_energy": {"eV": {"ωB97M-V": 9.19, "PBE0-D3(BJ)": 9.02, "r²SCAN-D4": 8.91, "B2GP-PLYP-D3(BJ)": 9.24}, "agreement": "They agree on its sign, and span 0.33 eV (4% of ωB97M-V's).", "of_which_eV": {"spin–orbit": -0.14}}, "adiabatic_ionisation_energy": {"eV": {"ωB97M-V": 8.62, "PBE0-D3(BJ)": 8.58, "r²SCAN-D4": 8.64, "B2GP-PLYP-D3(BJ)": 8.71}, "agreement": "They agree on its sign, and span 0.13 eV (2% of ωB97M-V's).", "of_which_eV": {"zero-point": 0.01, "spin–orbit": -0.02}}, "the_ion's_relaxation_from_the_neutral's_structure_in_ωB97M-V_eV": -0.7, "the_orbital_that_is_emptied_in_ωB97M-V": {"percent_on": {"Br 4p": 89, "Ru 4d": 8}, "rms_radius_Å": 1.7, "without_that_electron_it_is_a": "doublet"}}, "attachment": {"vertical_electron_affinity": {"eV": {"ωB97M-V": 0.78, "PBE0-D3(BJ)": 1.03, "r²SCAN-D4": 1.17, "B2GP-PLYP-D3(BJ)": 0.88}, "agreement": "They agree on its sign, and span 0.39 eV (50% of ωB97M-V's).", "of_which_eV": {"spin–orbit": 0.0}}, "adiabatic_electron_affinity": {"the_ion_is": "loosely held pieces", "eV": {"ωB97M-V": 1.69, "PBE0-D3(BJ)": 1.72, "r²SCAN-D4": 1.8, "B2GP-PLYP-D3(BJ)": 1.77}, "agreement": "They agree on its sign, and span 0.11 eV (7% of ωB97M-V's).", "of_which_eV": {"zero-point": 0.12, "spin–orbit": 0.0}}, "anion's_vertical_detachment_energy": {"the_ion_is": "loosely held pieces", "eV": {"ωB97M-V": 3.22, "PBE0-D3(BJ)": 3.22, "r²SCAN-D4": 3.18, "B2GP-PLYP-D3(BJ)": 3.3}, "agreement": "They agree on its sign, and span 0.12 eV (4% of ωB97M-V's).", "of_which_eV": {"spin–orbit": -0.01}}, "the_ion's_relaxation_from_the_neutral's_structure_in_ωB97M-V_eV": -0.79, "the_extra_electron's_orbital_in_the_relaxed_anion_in_ωB97M-V": {"percent_on": {"Ru 4d": 45, "C 2p": 15, "C 2s": 14, "Br 4p": 12, "O 2p": 7, "beyond the free atoms' filled and partly filled shells": 6}, "rms_radius_Å": 1.9, "without_that_electron_it_is_a": "singlet"}, "notes": ["RuBr2(CO)4⁻ has 1 stretched or broken Ru–C bond (3.51 Å). Without the long bond, its pieces are C3Br2O3Ru (Hirshfeld charge -0.93) and CO (Hirshfeld charge -0.07).", "A spectrum is unlikely to show the adiabatic value, since that form is so unlike the neutral, and a barrier may lie between them.", "In ωB97M-V a doublet form of RuBr2(CO)4⁻ with the neutral's bonds lies 0.11 eV higher at 0 K, and gives an affinity of 1.58 eV."]}, "breaking": {"a_threshold_is": "The least energy that an electron has to bring, for two parts at rest in their lowest forms. An ion can appear later than that, since no barrier or rate of breaking is calculated, and attachment happens only at the molecule's resonances, which aren't calculated either. A negative threshold means that the step gives out energy. To break a bond into neutrals or an ion pair, an electron usually has to excite the molecule first, which can take several eV more than the energy given. Only the breaks that are listed were calculated, and another, such as one within a ligand or the loss of H2 or HX, may need less.", "breaks": [{"parts": [{"species": "RuBr(CO)4", "name": "bromotetracarbonylruthenium", "spins": {"RuBr(CO)4": "doublet", "RuBr(CO)4⁺": "singlet", "RuBr(CO)4⁻": "singlet"}, "in_ωB97M-V_eV": {"adiabatic ionisation energy": 7.5, "adiabatic electron affinity": 2.67}}, {"species": "Br", "name": "bromine atom", "spins": {"Br": "doublet", "Br⁺": "triplet", "Br⁻": "singlet"}, "in_ωB97M-V_eV": {"adiabatic ionisation energy": 11.71, "adiabatic electron affinity": 3.23}}], "thresholds": [{"bond dissociation energy at 0 K": "RuBr2(CO)4 → RuBr(CO)4 + Br", "eV": {"ωB97M-V": 2.66, "PBE0-D3(BJ)": 2.61, "r²SCAN-D4": 2.62, "B2GP-PLYP-D3(BJ)": 2.66}, "agreement": "They agree on its sign, and span 0.05 eV (2% of ωB97M-V's).", "of_which_eV": {"zero-point": -0.07, "spin–orbit": -0.15}}, {"dissociative ionisation": "e⁻ + RuBr2(CO)4 → RuBr(CO)4⁺ + Br + 2 e⁻", "eV": {"ωB97M-V": 10.16, "PBE0-D3(BJ)": 10.22, "r²SCAN-D4": 10.32, "B2GP-PLYP-D3(BJ)": 10.28}, "agreement": "They agree on its sign, and span 0.16 eV (2% of ωB97M-V's).", "of_which_eV": {"zero-point": -0.03, "spin–orbit": -0.16}, "dissociation_energy_of_RuBr2(CO)4⁺_into_these_in_ωB97M-V_eV": 1.54}, {"dissociative ionisation": "e⁻ + RuBr2(CO)4 → RuBr(CO)4 + Br⁺ + 2 e⁻", "eV": {"ωB97M-V": 14.37, "PBE0-D3(BJ)": 14.36, "r²SCAN-D4": 14.43, "B2GP-PLYP-D3(BJ)": 14.33}, "agreement": "They agree on its sign, and span 0.10 eV (1% of ωB97M-V's).", "of_which_eV": {"zero-point": -0.07, "spin–orbit": -0.2}, "dissociation_energy_of_RuBr2(CO)4⁺_into_these_in_ωB97M-V_eV": 5.75}, {"dissociative attachment": "e⁻ + RuBr2(CO)4 → RuBr(CO)4⁻ + Br", "eV": {"ωB97M-V": -0.01, "PBE0-D3(BJ)": -0.18, "r²SCAN-D4": -0.29, "B2GP-PLYP-D3(BJ)": -0.41}, "agreement": "They leave its sign open, as one is within 0.05 eV of zero, and span 0.40 eV.", "of_which_eV": {"zero-point": -0.08, "spin–orbit": -0.15}, "dissociation_energy_of_RuBr2(CO)4⁻_into_these_in_ωB97M-V_eV": 1.68}, {"dissociative attachment": "e⁻ + RuBr2(CO)4 → RuBr(CO)4 + Br⁻", "eV": {"ωB97M-V": -0.57, "PBE0-D3(BJ)": -0.65, "r²SCAN-D4": -0.7, "B2GP-PLYP-D3(BJ)": -0.57}, "agreement": "They agree on its sign, and span 0.13 eV (23% of ωB97M-V's).", "of_which_eV": {"zero-point": -0.07, "spin–orbit": 0.0}, "dissociation_energy_of_RuBr2(CO)4⁻_into_these_in_ωB97M-V_eV": 1.12}, {"ion pair": "e⁻ + RuBr2(CO)4 → RuBr(CO)4⁺ + Br⁻ + e⁻", "eV": {"ωB97M-V": 6.93, "PBE0-D3(BJ)": 6.96, "r²SCAN-D4": 6.99, "B2GP-PLYP-D3(BJ)": 7.04}, "agreement": "They agree on its sign, and span 0.11 eV (2% of ωB97M-V's).", "of_which_eV": {"zero-point": -0.03, "spin–orbit": -0.01}}]}, {"parts": [{"species": "RuBr2(CO)3", "name": "dibromotricarbonylruthenium", "spins": {"RuBr2(CO)3": "singlet", "RuBr2(CO)3⁺": "doublet", "RuBr2(CO)3⁻": "doublet"}, "in_ωB97M-V_eV": {"adiabatic ionisation energy": 8.83, "adiabatic electron affinity": 2.84}}, {"species": "CO", "name": "carbon monoxide", "spins": {"CO": "singlet", "CO⁺": "doublet"}, "in_ωB97M-V_eV": {"adiabatic ionisation energy": 14.21}, "notes": ["No form of CO⁻ was found that holds its electron and lies less than 1 eV above CO, in ωB97X-D3(BJ) and without zero-point energy."]}], "thresholds": [{"bond dissociation energy at 0 K": "RuBr2(CO)4 → RuBr2(CO)3 + CO", "eV": {"ωB97M-V": 1.27, "PBE0-D3(BJ)": 1.27, "r²SCAN-D4": 1.24, "B2GP-PLYP-D3(BJ)": 1.27}, "agreement": "They agree on its sign, and span 0.03 eV (2% of ωB97M-V's).", "of_which_eV": {"zero-point": -0.09, "spin–orbit": -0.01}}, {"dissociative ionisation": "e⁻ + RuBr2(CO)4 → RuBr2(CO)3⁺ + CO + 2 e⁻", "eV": {"ωB97M-V": 10.09, "PBE0-D3(BJ)": 10.08, "r²SCAN-D4": 10.14, "B2GP-PLYP-D3(BJ)": 10.23}, "agreement": "They agree on its sign, and span 0.15 eV (1% of ωB97M-V's).", "of_which_eV": {"zero-point": -0.09, "spin–orbit": -0.02}, "dissociation_energy_of_RuBr2(CO)4⁺_into_these_in_ωB97M-V_eV": 1.47}, {"dissociative ionisation": "e⁻ + RuBr2(CO)4 → RuBr2(CO)3 + CO⁺ + 2 e⁻", "eV": {"ωB97M-V": 15.48, "PBE0-D3(BJ)": 15.25, "r²SCAN-D4": 15.07, "B2GP-PLYP-D3(BJ)": 15.3}, "agreement": "They agree on its sign, and span 0.41 eV (3% of ωB97M-V's).", "of_which_eV": {"zero-point": -0.09, "spin–orbit": -0.01}, "dissociation_energy_of_RuBr2(CO)4⁺_into_these_in_ωB97M-V_eV": 6.86}, {"dissociative attachment": "e⁻ + RuBr2(CO)4 → RuBr2(CO)3⁻ + CO", "eV": {"ωB97M-V": -1.58, "PBE0-D3(BJ)": -1.6, "r²SCAN-D4": -1.69, "B2GP-PLYP-D3(BJ)": -1.66}, "agreement": "They agree on its sign, and span 0.11 eV (7% of ωB97M-V's).", "of_which_eV": {"zero-point": -0.14, "spin–orbit": 0.0}, "dissociation_energy_of_RuBr2(CO)4⁻_into_these_in_ωB97M-V_eV": 0.11}, {"ion pair": "e⁻ + RuBr2(CO)4 → RuBr2(CO)3⁻ + CO⁺ + e⁻", "eV": {"ωB97M-V": 12.64, "PBE0-D3(BJ)": 12.38, "r²SCAN-D4": 12.15, "B2GP-PLYP-D3(BJ)": 12.36}, "agreement": "They agree on its sign, and span 0.49 eV (4% of ωB97M-V's).", "of_which_eV": {"zero-point": -0.14, "spin–orbit": 0.0}}]}], "notes": ["In ωB97M-V the lowest dissociative ionisation here is e⁻ + RuBr2(CO)4 → RuBr2(CO)3⁺ + CO + 2 e⁻, at 10.09 eV. It's the lowest in the other methods too.", "In ωB97M-V the lowest dissociative attachment here is e⁻ + RuBr2(CO)4 → RuBr2(CO)3⁻ + CO, at -1.58 eV. It's the lowest in the other methods too."]}, "structures": [{"species": "RuBr2(CO)4", "spin": "singlet", "spins_relaxed": ["singlet", "triplet", "quintet"], "starts_relaxed": {"by the learned potential": 26, "by DFT": 4}, "in_ωB97X-D3(BJ)": {"parts": [{"part": "Ru", "count": 1, "Hirshfeld_charge_e": 0.29}, {"part": "Br", "count": 2, "distances_Å": {"Ru–Br": 2.516}, "Hirshfeld_charge_e": -0.27}, {"part": "CO", "count": 2, "distances_Å": {"Ru–C": 1.919}, "Hirshfeld_charge_e": 0.04}, {"part": "CO", "count": 2, "distances_Å": {"Ru–C": 1.976}, "Hirshfeld_charge_e": 0.09}], "angles_degrees": {"Br–Ru–Br": [92], "Br–Ru–C": [85, 86, 177, 178], "C–Ru–C": [94, 97, 167]}, "zero_point_energy_eV": 0.994, "atoms_Å": "Ru 0.000 0.000 0.000; Br -2.092 1.047 -0.926; Br -0.651 -2.270 -0.868; C 0.426 1.763 0.624; O 0.661 2.808 0.983; C 1.570 -0.871 0.676; O 2.487 -1.401 1.068; C 0.755 0.292 -1.803; O 1.131 0.432 -2.852; C -1.112 -0.453 1.570; O -1.793 -0.734 2.418"}}, {"species": "RuBr2(CO)4⁺", "spin": "doublet", "⟨S²⟩_in_ωB97M-V": 0.75, "spins_relaxed": ["doublet", "quartet"], "starts_relaxed": {"by the learned potential": 23, "by DFT": 3}, "in_ωB97X-D3(BJ)": {"parts": [{"part": "Ru", "count": 1, "Hirshfeld_charge_e": 0.32, "Hirshfeld_spin": 0.01}, {"part": "Br", "count": 2, "distances_Å": {"Ru–Br": 2.514}, "Hirshfeld_charge_e": 0.05, "Hirshfeld_spin": 0.49}, {"part": "CO", "count": 2, "distances_Å": {"Ru–C": 1.933}, "Hirshfeld_charge_e": 0.13, "Hirshfeld_spin": 0.0}, {"part": "CO", "count": 2, "distances_Å": {"Ru–C": 2.0}, "Hirshfeld_charge_e": 0.16, "Hirshfeld_spin": 0.0}], "angles_degrees": {"Br–Ru–Br": [67], "Br–Ru–C": [87, 88, 100, 167], "C–Ru–C": [92, 93, 174]}, "zero_point_energy_eV": 1.0, "atoms_Å": "Ru 0.000 0.000 0.000; Br -2.200 0.547 -1.086; Br -1.082 -2.009 -1.055; C 0.475 1.753 0.661; O 0.728 2.782 1.034; C 1.603 -0.825 0.696; O 2.527 -1.329 1.090; C 0.864 0.353 -1.769; O 1.317 0.535 -2.776; C -1.027 -0.431 1.661; O -1.631 -0.687 2.567"}}, {"species": "RuBr2(CO)4⁻", "spin": "doublet", "⟨S²⟩_in_ωB97M-V": 0.75, "starts_relaxed": {"by the learned potential": 18, "by DFT": 4}, "in_ωB97X-D3(BJ)": {"parts": [{"part": "Ru", "count": 1, "Hirshfeld_charge_e": 0.22, "Hirshfeld_spin": 0.62}, {"part": "Br", "count": 2, "distances_Å": {"Ru–Br": 2.55}, "Hirshfeld_charge_e": -0.4, "Hirshfeld_spin": 0.04}, {"part": "CO", "count": 2, "distances_Å": {"Ru–C": 1.869}, "Hirshfeld_charge_e": -0.13, "Hirshfeld_spin": 0.07}, {"part": "CO", "count": 1, "distances_Å": {"Ru–C": 3.506}, "Hirshfeld_charge_e": -0.07, "Hirshfeld_spin": 0.03}, {"part": "CO", "count": 1, "distances_Å": {"Ru–C": 1.932}, "Hirshfeld_charge_e": -0.1, "Hirshfeld_spin": 0.12}], "angles_degrees": {"Br–Ru–Br": [92], "Br–Ru–C": [70, 86, 98, 165], "C–Ru–C": [93, 96, 97, 162]}, "zero_point_energy_eV": 0.872, "atoms_Å": "Ru 0.000 0.000 0.000; Br -1.779 0.882 -1.599; Br 0.217 -2.180 -1.304; C 0.126 1.764 0.606; O 0.184 2.838 1.000; C 1.599 -0.500 0.830; O 2.562 -0.819 1.361; C 1.405 0.611 -3.153; O 1.011 0.259 -4.148; C -1.177 -0.628 1.398; O -1.760 -0.913 2.337"}}], "notes_on_the_results": {"doubts": ["The methods disagree on the form of RuBr2(CO)4⁻: another is lower in r²SCAN-D4, by up to 0.11 eV."]}, "run_times": ["search over shapes, conformers and spins, with the learned potential OrbMol-v2, 3 runs (9 to 11 atoms): 26 to 44 s each on 4 vCPUs (AMD EPYC).", "ωB97X-D3(BJ) relaxations of a neutral species, with its vibrations, and its single points in four functionals and with spin–orbit coupling, and its ions at that structure, its Hartree–Fock orbitals and its dipole in small fields, in PySCF (11 atoms): 3,342 s on 16 vCPUs (Intel Xeon).", "search over the ions' shapes, conformers and spins, with the learned potential OrbMol-v2, 3 runs (9 to 11 atoms): 44 to 61 s each on 4 vCPUs (AMD EPYC).", "ωB97X-D3(BJ) relaxations of a cation, with its vibrations, and its single points in four functionals and with spin–orbit coupling, in PySCF (11 atoms): 2,875 s on 16 vCPUs (AMD EPYC).", "ωB97X-D3(BJ) relaxations of an anion, with its vibrations, and its single points in four functionals and with spin–orbit coupling, in PySCF (11 atoms): 3,999 s on 16 vCPUs (AMD EPYC).", "ωB97X-D3(BJ) relaxations of an anion, with its vibrations, and its single points in four functionals and with spin–orbit coupling, in PySCF, 3 runs (9 to 11 atoms): 2,751 to 5,144 s each on 8 vCPUs (AMD EPYC, Intel Xeon).", "ωB97X-D3(BJ) relaxations of a neutral species, with its vibrations, and its single points in four functionals and with spin–orbit coupling, and its ions at that structure, its Hartree–Fock orbitals and its dipole in small fields, in PySCF, 2 runs (9 to 10 atoms): 2,213 to 4,733 s each on 8 vCPUs (AMD EPYC, Intel Xeon).", "ωB97X-D3(BJ) relaxations of a cation, with its vibrations, and its single points in four functionals and with spin–orbit coupling, in PySCF, 2 runs (9 to 10 atoms): 1,967 to 3,638 s each on 8 vCPUs (AMD EPYC).", "ωB97X-D3(BJ) relaxations of a neutral species, with its vibrations, and its single points in four functionals and with spin–orbit coupling, and its ions at that structure, its Hartree–Fock orbitals and its dipole in small fields, in PySCF, 2 runs (1 to 2 atoms): 18 to 21 s each on 4 vCPUs (AMD EPYC).", "ωB97X-D3(BJ) relaxations of a cation, with its vibrations, and its single points in four functionals and with spin–orbit coupling, in PySCF, 2 runs (1 to 2 atoms): 17 to 26 s each on 4 vCPUs (AMD EPYC).", "ωB97X-D3(BJ) relaxations of an anion, with its vibrations, and its single points in four functionals and with spin–orbit coupling, in PySCF (1 atoms): 22 s on 4 vCPUs (AMD EPYC).", "ωB97X-D3(BJ) relaxations of a cation, with a single point in ωB97M-V, in PySCF (9 atoms): 227 s on 8 vCPUs (AMD EPYC).", "ωB97X-D3(BJ) relaxations of an anion, in PySCF (2 atoms): 14 s on 4 vCPUs (AMD EPYC)."]}